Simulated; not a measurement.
{"formula": "Ba2InGaO5", "space_group": "Imma", "property": "point defect", "of": {"defect": "F on O's site", "site": ["O", "8g", 0.25, 0.0113, 0.25]}, "method": {"name": "HSE06 supercell at one k-point, with the atoms held where r²SCAN left them after a search in PBEsol, and corrected for its size", "program": "VASP 6.6.1, with our DFT code for the band gap and the permittivities, and pydefect 0.10.1 for the correction", "known_error": "Twenty donors' levels were 0.13 eV from measured ones on average, but the eight deeper than 0.1 eV were 0.3 off and the worst 1.2."}, "notes": ["Only the nearest neighbours are listed, so longer bonds may be left out.", "The remaining notes are on the crystal's structure and ground state.", "The gap of an oxide of Zn, Cd, In or tetravalent Sn in r²SCAN is often half the real one."], "caution": "Some of these results are doubtful; see the notes after them.", "structure": {"cell": {"a": 5.939, "b": 15.535, "c": 6.136}, "sites": [["Ba", "8h", 0, 0.1191, 0.5057], ["In", "4a", 0, 0, 0], ["Ga", "4e", 0, 0.25, 0.0651], ["O", "4c", 0.25, 0.25, 0.25], ["O", "8g", 0.25, 0.0113, 0.25], ["O", "8h", 0, 0.1459, 0.9296]], "relaxed_in": "r²SCAN", "starting_structure": "a calculated one from the Materials Project"}, "values": {"host_band_gap_eV": 2.91, "stable_charges": [1, 0], "further_charges_may_be_stable": true, "transition_levels": [{"charges": "+1/0", "above_valence_band_eV": 2.89, "below_conduction_band_eV": 0.01, "kind": "shallow donor"}]}, "ground_state": {"method": "r²SCAN", "program": "our DFT code", "energy_above_hull_meV_per_atom": 0, "magnetic_order": "none"}, "notes_on_the_results": {"notes": ["Charges from +1 to −1 were calculated, in a supercell of 90 atoms whose images lie 12.2 Å apart. There, at one mean-value k-point, away from Γ, VASP relaxed eleven defect structures with PBEsol, and then, with r²SCAN, the best at each charge that the defect held. A relaxation stops, often at its first step in the second functional, once it is predicted to gain under 4 meV more in the first or 8 meV in the second, and that gain is counted. One that runs out of steps may have up to 50 meV left. The size correction (after Kumagai and Oba) uses a static permittivity of 14.2 to 20.0 by axis. Of three sites it is on the one that is lowest at a charge of +1, by 0.41 and 0.96 eV in PBEsol. Its other charges were started only there, and on another site its levels may differ.", "VASP then ran HSE06 on two of the defect's structures and on the perfect cell, with the atoms held. Those are the states that were stable in r²SCAN or might become so, and the hybrid hasn't tested any other charge. The valence-band top is the perfect cell's highest level, moved by r²SCAN's step from its k-point to the true top, and the gap of 2.9 eV is HSE06's by our DFT code.", "As the Fermi level rises through the gap, the defect's charge goes from +1 to 0. (+1/0) is shallow: no deeper state of its electron was found, and a hydrogen-like model with a calculated band mass of 0.29 free-electron masses binds it by roughly 0.015 eV. No negative state was found to be stable in the gap.", "Counting from the valence-band top, the study from r²SCAN's energies, in the same gap, has (+1/0) shallow, about 0.015 eV from the conduction-band bottom by a hydrogen-like model.", "At a charge of +1, it has 2 In at 2.26 Å and 4 Ba at 2.79 to 3.00 Å, where O had 2 In at 2.14 Å and 4 Ba at 2.73 to 2.93 Å.", "In HSE06 some of the charge is in a band at a charge of 0, so that state is left out.", "At a charge of −1 the extra electrons spread widely from each of the search's usual starting structures that settled in PBEsol, whose conduction band lies too low. So three distorted starting structures were relaxed again at a k-point where that band lies 0.89 eV higher. None gave a settled structure with those electrons localised in the gap. A DX centre isn't ruled out.", "These further numbers aren't settled. A state at a charge of 0 isn't counted, since some of the charge is in a band. If it is counted, then by HSE06's own states, at +1 and 0, (+1/0) lies 0.33 eV inside the conduction band. The energy of so spread an electron depends on the cell. At its one k-point, the perfect crystal's lowest empty level lies 0.60 eV above the conduction-band bottom, and the electron gains up to 0.09 eV by exchange with itself.", "A shallow level's depth isn't the hybrid's own, since the model takes its mass and permittivity from the study in r²SCAN. HSE06 often makes so wide a gap too narrow, by a few tenths of an eV or, in the widest, by over 2 eV, so levels may lie further from one edge or both than is given, and one just inside the true gap may be missed.", "The remaining notes are on the crystal's structure and ground state.", "The crystal's relaxation began in space group Ima2 with 18 atoms in the primitive cell, and ended within 0.03 Å of the higher symmetry of space group Imma."]}, "run_times": {"this_property": ["Our DFT code, r²SCAN single point, 2 runs (18 atoms): 20 s (32 k-points) and 43 s (144 k-points) on 4 vCPUs (AMD EPYC).", "Our DFT code, HSE06 single point (18 atoms, 32 k-points): 62 s on 16 vCPUs (AMD EPYC).", "Our DFT code, r²SCAN single point with band energies (18 atoms, 64 k-points, bands at 4 k-points): 27 s on 4 vCPUs (AMD EPYC).", "Our DFT code, r²SCAN DFPT Γ-point phonons, permittivity and Born charges with their ground state (18 atoms, 64 k-points, further k-points of its own for the field's response): 2.1 min on 16 vCPUs (Intel Xeon).", "pydefect, finite-size charge corrections, 12 runs: 2 to 3 s each on 4 vCPUs, summing to 29 s.", "Its runs, timed or not, include those on the perfect crystal, and the semilocal search for the defect's structures."]}}